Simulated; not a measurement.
{"formula": "AlSiP3", "space_group": "Pnma", "property": "vacancy", "of": {"defect": "Al vacancy", "charge": 0}, "method": {"name": "r²SCAN supercell, relaxed in a fixed cell", "program": "dft", "known_error": "In 25 pure metals the vacancy's energy was 0.3 eV from the measured one on average and up to 1.1 eV off, and five vacancies other than O's in compounds with a gap were 0.2 to 1.1 eV too low; no alloy or metallic compound was checked, and of magnetic compounds only two oxides, whose O vacancies were 0.3 and 0.9 eV too high."}, "notes": ["Those differ slightly, which adds to the error of any difference between the runs, and can by itself fail a check.", "It is in a supercell of 80 atoms that repeats every 11.8 Å.", "In the compound the chemical potential of Al is at most its element's, and wherever it is lower, the vacancy costs less by as much.", "This functional tends to spread holes that may really be localised, with a distortion and a deep level, and no starting structure was made to localise a single one.", "Only the neutral defect was calculated, though in a crystal with a gap a charged one may cost less."], "caution": "Some of these results are doubtful; see the notes after them.", "structure": {"cell": {"a": 5.886, "b": 9.886, "c": 6.114}, "sites": [["Al", "4a", 0, 0, 0], ["Si", "4c", 0.0001, 0.25, 0.4378], ["P", "4c", 0.1136, 0.25, 0.0878], ["P", "8d", 0.1101, 0.0588, 0.6068]], "relaxed_in": "r²SCAN", "starting_structure": "a measured one from the Crystallography Open Database"}, "values": {"formation_energy_with_its_atom_put_in_its_element_eV": 3.63, "the_same_with_no_atom_moved_eV": 3.94, "element_as": "fcc Al (space group Fm-3m)", "change_of_net_moment_muB": null}, "ground_state": {"method": "r²SCAN", "program": "dft", "energy_above_hull_meV_per_atom": 12, "magnetic_order": "none"}, "notes_on_the_results": {"notes": ["The energy with no atom moved is rough, since it adds the gain by relaxing as found on the relaxation's coarser k-points.", "Relaxing moves the nearest atoms: 6 P by between 0.10 Å inwards and 0.07 Å outwards.", "It has no moment in this cell, where both spins share an odd number of electrons equally, though a lone vacancy would have at least one unpaired. The crystal's gap in r²SCAN is 0.52 eV, and the vacancy leaves 3.0 holes in the valence band or near it. Electrons or holes crowd the band of so small a cell, and an estimate of that, 0.59 eV, has been taken off the energy. Even so, the vacancy's energy can lie 0.5 eV from a lone one's.", "The final run's finer k-points raised the vacancy's energy by 0.10 eV, which is included. A learned potential (PET-OMat) gave DFT its first guess, and found no other low minimum by pushing the atoms around this vacancy. Four further starting structures for DFT had a new bond between two of the vacancy's anions. Those gave no clearly lower form. Also relaxed: the same site from a starting structure with bonded anions, 1.08 eV higher (its largest move is P's 0.79 Å and its shortest new contact is P–P at 2.40 Å).", "The remaining notes are on the crystal's structure and ground state.", "At its size, the gap in r²SCAN is typically 20 to 40% too narrow, by our tests, and can be under half the real one."]}, "run_times": {"this_property": ["The learned potential PET-OMat, relaxations of a supercell with a vacancy (79 atoms, 1 defect position): 31 s on 16 vCPUs (Intel Xeon).", "r²SCAN relaxation in a fixed cell, 6 runs (8 k-points): from 23 s (80 atoms, 4 steps) to 52 s (79 atoms, 8 steps) on 16 vCPUs (AMD EPYC), summing to 3.9 min.", "r²SCAN single point, 7 runs (79 atoms): from 19 s (8 k-points) to 2.6 min (8 k-points, spin-polarised) on 16 vCPUs (AMD EPYC), summing to 6.6 min.", "r²SCAN single point, 2 runs (20 atoms): 11 s (32 k-points) and 12 s (128 k-points) on 4 vCPUs (AMD EPYC).", "r²SCAN single point, 5 runs (79 atoms, 8 k-points, spin-polarised): 2.9 to 5.5 min each on 16 vCPUs, summing to 19 min.", "Together these used 8.0 vCPU-hours.", "Its runs, timed or not, include those on the perfect crystal, but not any shared ones behind its element's energy."]}}